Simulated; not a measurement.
{"material": "amorphous B₇₈H₂₂ at 1.967 g/cm³", "family": "covalent amorphous films", "design": {"base": "B", "second": "H", "second_percent": 22, "third": null, "third_percent": 0, "fourth": null, "fourth_percent": 0, "packing": 90}, "nominal_atomic_percent": {"B": 78.0, "H": 22.0}, "method": "One cell of this glass, which learned potentials quenched from the melt and DFT then relaxed. One cell's values scatter about the glass's. Springs hindered gas molecules from forming while it was hot, and where there is Si they also hinder any O from bonding to C or H. The density is an input. So fast a quench leaves far more dangling bonds than a real film has, and the composition may really crystallise or unmix. VASP then calculated the cells in r²SCAN+rVV10 at one k-point, without spin. A cell counts as relaxed if no force is over 0.15 eV/Å. A learned potential proposes how the ions follow a strain or a field, and directions in which it slides are pinned. That can leave one cell's modulus a fifth too high. The moduli are Voigt's averages, an upper bound. Neighbours are counted within 0.4 Å of the sum of their covalent radii but not across four-membered rings, and their means are over the atoms other than hydrogen. The mean bond length averages each kind of bond's median, and leaves out bonds to hydrogen. The formation energy is from the elements' crystals and molecules, whose runs had their own cutoff and k-meshes, with no correction. The electrons' responses are plain r²SCAN's. The spectrum is of independent electrons on a finer mesh, with the empty bands raised by HSE06's shift. The index is at 633 nm, from ε∞ in a finite field, with that spectrum's dispersion. A defect's absorption can pull a cell's index below √ε∞.", "check_against_measurements": {"summary": "Against measurements on deposited films, at their measured densities, this method's mean error, and its root-mean-square error in a change, were: Young's modulus 15% high and 31% (9 cases, and 4 with no value); index 31% high and 76% (10 cases, and 7 with no value); dielectric constant κ 4% low and 23% (13 cases, and 1 with no value). Over amorphous materials of all sorts, they were 1% high and 2% for 50 bond lengths, and 1% high and 13% for 53 coordination numbers. The index did no better than predicting no change. No formation energy or thermal conductivity was compared.", "properties": {"Young's modulus": {"bar": "missed, with an error in a change of 31%, against a bar of 22% and 143% for predicting no change", "least_change_taken_as_resolved": "37%"}, "dielectric constant κ": {"bar": "missed, with an error in a change of 23%, against a bar of 15% and 40% for predicting no change", "least_change_taken_as_resolved": "27%"}, "mean bond length": {"bar": "missed, with an error in a change of 2.7% among films, against a bar of 2% and 22% for predicting no change", "least_change_taken_as_resolved": "4%"}, "mean coordination number": {"bar": "missed, with an error in a change of 13% (15% among films), against a bar of 10% and 69% for predicting no change", "least_change_taken_as_resolved": "17%"}}, "failed": {"refractive index": "an error in a change of 76%, against a bar of 3.5% and 18% for predicting no change"}}, "caution": "Some of these results are doubtful; see the notes after them.", "atoms_in_the_cell": {"B": 92, "H": 26}, "density_g_per_cm3": 1.967, "youngs_modulus_gpa": 210.775, "mean_coordination": 6.109, "mean_bond_length_angstrom": 1.779, "formation_energy_ev_per_atom": 0.131, "pressure_gpa": 5.461, "bulk_modulus_gpa": 123.666, "shear_modulus_gpa": 86.672, "failures": [], "structure_from_the_learned_potential": {"cubic_cell_side_angstrom": 9.516, "positions_angstrom": {"B": [[1.19, 8.847, 7.323], [0.59, 2.562, 6.54], [3.063, 2.968, 8.169], [2.733, 9.104, 8.369], [8.321, 1.418, 6.985], [5.522, 0.786, 7.201], [8.856, 5.694, 0.867], [0.436, 0.988, 7.215], [0.265, 7.811, 6.07], [0.71, 0.403, 4.025], [3.823, 1.09, 0.8], [1.18, 1.286, 5.372], [4.595, 2.414, 1.704], [7.882, 2.647, 1.96], [1.616, 5.699, 5.27], [1.944, 5.153, 6.93], [2.147, 7.611, 8.299], [4.636, 3.906, 3.825], [6.73, 0.32, 1.339], [7.053, 0.83, 7.937], [1.345, 2.348, 8.272], [6.078, 8.379, 2.068], [4.231, 1.381, 6.057], [5.541, 1.376, 0.672], [3.444, 2.927, 6.346], [4.238, 4.236, 5.538], [7.002, 0.619, 6.174], [0.553, 6.132, 6.631], [4.299, 1.935, 7.707], [1.695, 4.164, 1.258], [2.04, 0.15, 3.016], [0.391, 7.398, 7.795], [5.055, 9.135, 0.822], [1.411, 6.048, 8.272], [6.436, 1.783, 2.293], [6.692, 5.031, 5.423], [3.769, 2.364, 3.436], [1.499, 9.007, 5.643], [5.461, 2.318, 3.64], [8.84, 4.434, 9.252], [8.407, 3.844, 3.204], [0.624, 3.173, 0.084], [7.761, 3.765, 4.843], [3.72, 9.099, 3.658], [1.315, 2.551, 1.801], [1.265, 0.572, 8.665], [8.824, 5.356, 2.549], [9.395, 8.585, 1.752], [9.029, 1.495, 4.16], [4.511, 1.018, 4.354], [0.712, 4.13, 2.888], [7.83, 1.927, 5.313], [1.918, 3.501, 7.065], [7.509, 2.511, 8.315], [1.807, 2.922, 5.432], [0.84, 5.56, 1.786], [8.766, 9.399, 3.202], [3.823, 7.26, 6.117], [6.841, 0.078, 2.992], [4.418, 8.213, 2.334], [9.331, 1.919, 1.216], [1.35, 7.542, 4.599], [0.821, 5.138, 0.093], [5.43, 8.761, 3.696], [9.418, 2.511, 2.861], [8.522, 3.122, 6.485], [3.073, 3.541, 4.474], [5.875, 1.673, 5.342], [3.97, 0.246, 7.392], [8.424, 0.399, 1.433], [1.533, 4.336, 4.305], [8.324, 2.93, 0.272], [2.909, 6.648, 4.649], [2.9, 8.67, 6.655], [5.853, 1.968, 8.563], [7.76, 4.373, 1.407], [6.738, 5.258, 7.181], [5.913, 3.458, 5.004], [3.324, 5.657, 6.01], [3.207, 9.442, 1.933], [3.044, 1.231, 8.781], [2.836, 1.736, 2.105], [0.757, 8.361, 3.209], [8.151, 4.78, 6.278], [5.501, 4.264, 6.56], [6.158, 3.781, 8.088], [3.131, 6.269, 7.624], [0.472, 0.334, 0.675], [1.563, 8.728, 1.636], [2.986, 1.798, 4.984], [7.915, 4.202, 7.882], [2.929, 8.308, 4.95]], "H": [[4.014, 7.119, 2.125], [6.616, 4.696, 1.318], [8.207, 6.57, 0.427], [3.427, 3.812, 8.906], [5.704, 8.07, 4.611], [3.357, 6.29, 3.62], [1.988, 7.81, 1.018], [5.665, 4.207, 9.087], [7.791, 8.811, 3.754], [6.626, 7.333, 1.921], [6.425, 5.923, 4.688], [4.965, 8.484, 9.354], [1.579, 6.374, 2.192], [8.669, 8.049, 5.754], [4.005, 6.019, 8.395], [8.795, 7.681, 1.297], [8.921, 7.581, 8.422], [4.985, 7.423, 6.245], [2.866, 4.318, 1.247], [4.79, 4.782, 3.047], [6.531, 6.325, 7.657], [8.983, 5.704, 6.111], [8.437, 6.199, 3.3], [7.368, 9.418, 8.598], [4.603, 3.532, 1.331], [7.108, 9.033, 5.769]]}}, "structure_relaxed_by_dft": {"cubic_cell_side_angstrom": 9.516, "positions_angstrom": {"B": [[1.228, 8.812, 7.361], [0.57, 2.498, 6.463], [3.047, 2.906, 8.164], [2.712, 9.056, 8.399], [8.375, 1.474, 6.959], [5.545, 0.733, 7.336], [8.905, 5.666, 0.825], [0.486, 0.936, 7.13], [0.287, 7.845, 6.099], [0.355, 0.857, 3.864], [3.833, 1.027, 0.809], [1.248, 1.211, 5.292], [4.597, 2.401, 1.739], [7.886, 2.657, 1.982], [1.585, 5.693, 5.234], [1.916, 5.109, 6.88], [2.159, 7.557, 8.324], [4.597, 3.861, 3.845], [6.729, 0.377, 1.346], [7.13, 0.864, 7.945], [1.327, 2.303, 8.257], [6.112, 8.533, 2.213], [4.245, 1.292, 6.12], [5.523, 1.394, 0.648], [3.441, 2.867, 6.358], [4.212, 4.227, 5.572], [7.012, 0.647, 6.202], [0.527, 6.122, 6.605], [4.303, 1.899, 7.739], [1.729, 4.119, 1.252], [1.495, 0.872, 2.509], [0.394, 7.36, 7.797], [5.13, 9.166, 0.88], [1.441, 6.008, 8.251], [6.415, 1.871, 2.204], [6.683, 5.039, 5.411], [3.795, 2.286, 3.483], [1.551, 9.042, 5.7], [5.479, 2.27, 3.618], [8.878, 4.372, 9.209], [8.501, 3.833, 3.204], [0.611, 3.109, 0.067], [7.808, 3.812, 4.794], [3.765, 9.066, 3.761], [1.275, 2.569, 1.751], [1.266, 0.56, 8.637], [8.921, 5.312, 2.53], [9.307, 8.512, 1.708], [8.242, 1.2, 3.895], [4.599, 0.979, 4.423], [0.775, 4.09, 2.847], [7.648, 1.963, 5.295], [1.883, 3.441, 7.044], [7.516, 2.513, 8.377], [1.826, 2.821, 5.432], [0.908, 5.607, 1.697], [8.588, 9.134, 3.33], [3.826, 7.2, 6.082], [6.816, 0.361, 3.041], [4.428, 8.324, 2.375], [9.26, 1.853, 1.186], [1.343, 7.689, 4.576], [0.849, 5.135, 0.069], [5.433, 8.902, 3.799], [9.369, 2.31, 2.841], [8.531, 3.154, 6.338], [3.133, 3.379, 4.602], [5.828, 1.766, 5.468], [4.022, 0.171, 7.446], [8.385, 0.296, 1.108], [1.502, 4.34, 4.283], [8.343, 2.915, 0.279], [2.847, 6.665, 4.599], [2.952, 8.606, 6.706], [5.866, 1.977, 8.572], [7.825, 4.369, 1.421], [6.739, 5.228, 7.183], [5.908, 3.476, 4.973], [3.265, 5.633, 5.943], [3.069, 9.474, 2.11], [3.043, 1.168, 8.803], [2.92, 1.725, 2.113], [0.748, 8.603, 3.215], [8.193, 4.794, 6.255], [5.549, 4.177, 6.554], [6.207, 3.782, 8.117], [3.137, 6.244, 7.582], [0.467, 0.26, 0.636], [1.431, 8.911, 1.709], [2.991, 1.614, 5.038], [7.962, 4.192, 7.822], [2.937, 8.315, 4.986]], "H": [[4.059, 7.223, 2.131], [6.678, 4.692, 1.387], [8.245, 6.523, 0.361], [3.396, 3.771, 8.89], [5.783, 8.216, 4.691], [3.324, 6.326, 3.578], [2.447, 8.462, 1.165], [5.772, 4.289, 9.107], [8.15, 8.228, 3.968], [6.642, 7.462, 2.198], [6.389, 5.958, 4.718], [5.062, 8.436, 9.46], [1.628, 6.468, 2.058], [8.683, 8.151, 5.883], [4.016, 5.916, 8.319], [8.871, 7.48, 1.473], [8.916, 7.538, 8.412], [4.999, 7.333, 6.168], [2.899, 4.269, 1.245], [4.683, 4.748, 3.074], [6.485, 6.297, 7.64], [8.906, 5.809, 6.026], [8.589, 6.176, 3.286], [7.46, 9.415, 8.562], [4.559, 3.52, 1.373], [7.079, 9.089, 5.73]]}}, "notes_on_the_results": {"known_limit": "A later test found that the cells of amorphous B₇₈H₂₂ at 1.967 g/cm³ (a packing of 90) have partly unmixed. On average, B is 96% of the atoms in a cell's richer half and 58% in the other, where a random mix would give about 85% and 71%. The means over the cells may therefore depend on their size, and needn't be a uniform film's. "}, "run_times": ["melt and quenches on learned NEPs in LAMMPS, and an anneal on PET-MAD-S 1.6, 6 runs (118 atoms): 4,134 to 8,764 s each on 4 vCPUs (AMD EPYC, Intel Xeon).", "r²SCAN+rVV10 relaxation in VASP, 6 runs (118 atoms): 275 to 1,122 s each on 16 vCPUs (AMD EPYC).", "r²SCAN response to a field in VASP, 3 runs (118 atoms): 437 to 630 s each on 16 vCPUs (AMD EPYC, Intel Xeon).", "r²SCAN+rVV10 force constants in VASP, 2 runs (118 atoms): 513 to 541 s each on 16 vCPUs (AMD EPYC, Intel Xeon).", "r²SCAN+rVV10 elastic constants in VASP, 5 runs (118 atoms): 438 to 604 s each on 16 vCPUs (AMD EPYC, Intel Xeon).", "HSE06 levels in VASP, 4 runs (118 atoms): 40 to 62 s each on 16 vCPUs (AMD EPYC, Intel Xeon).", "r²SCAN optical spectrum in VASP, 4 runs (118 atoms): 149 to 199 s each on 16 vCPUs (AMD EPYC).", "r²SCAN response to a field in VASP, with no result: 1,600 s on 16 vCPUs (AMD EPYC).", "r²SCAN+rVV10 elastic constants in VASP, with no result: 491 s on 16 vCPUs (AMD EPYC).", "r²SCAN+rVV10 force constants in VASP, with no result: 416 s on 16 vCPUs (AMD EPYC)."]}